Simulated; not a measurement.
{"formula": "Ba2CrO4", "space_group": "Pnma", "property": "surface energy and band edges", "of": {"face": "(1 0 0)", "termination": "O (out of BaO), with Ba (out of BaO) at 0.13 Å and Ba at 1.23 Å beneath it as cut"}, "method": {"name": "r²SCAN+U (U = 1 eV on Cr) on a slab", "program": "dft", "known_error": "Magnets with a gap are untested, and on ten faces of other crystals ionisation energies were on average 0.8 eV too low in r²SCAN and 0.4 eV off in HSE06, and up to 1.7 and 1.1 too low. No slab in those tests had a U."}, "notes": ["The slab was started in the crystal's magnetic order, and no other was tried at the face.", "The band edges are the crystal's own, and leave out the face's states in the gap.", "The moments are sizes, for each element's outermost atoms, however deep those lie. Each is within a sphere whose radius is about 0.4 of its atom's shortest bond, so a change in that bond at the face changes the value by that alone.", "The cut isn't flat, but goes round some atoms.", "The cut breaks 25.8 Ba–O (2.59 to 3.09 Å) bonds per nm², for the two new faces together.", "The slab is bare and stoichiometric. A learned potential (PET-OMat) chose its cut and starting positions, from which r²SCAN+U relaxed it, with its middle held. A reconstruction may have been missed.", "The remaining notes are on the crystal's structure and ground state.", "In our tests on oxides, the gap in r²SCAN with a U missed measured ones by 0.5 eV on average, and was about as often too wide as too narrow.", "r²SCAN+U can choose the wrong magnetic order, or give one to a crystal that really has none."], "caution": "Some of these results are doubtful; see the notes after them.", "structure": {"cell": {"a": 7.637, "b": 5.9, "c": 10.526}, "sites": [["Ba", "4c", 0.0059, 0.25, 0.1961], ["Ba", "4c", 0.3494, 0.25, 0.9262], ["Cr", "4c", 0.2816, 0.25, 0.5783], ["O", "4c", 0.0107, 0.25, 0.9197], ["O", "4c", 0.1888, 0.25, 0.4217], ["O", "8d", 0.1915, 0.0046, 0.648]], "relaxed_in": "r²SCAN+U (U = 1 eV on Cr)", "starting_structure": "a calculated one from the Materials Project", "slab": {"atoms": 84, "thickness_A": 22.9, "surface_cell": {"a": 5.9, "b": 10.53, "gamma": 90.0}}}, "values": {"surface_energy_J_per_m2": 0.9, "ionisation_energy_eV": 2.74, "electron_affinity_eV": 0.91, "gap_at_face_eV": 1.53, "filled_surface_states_above_valence_top_eV": 0.3, "tensile_surface_stress_averaged_over_directions_N_per_m": 0.3, "outer_atoms_move_out_from_slab_middle_A": {"O": -0.25}, "moment_within_spheres_of_topmost_atoms_μB": {"Cr": 1.48}, "their_moment_within_spheres_in_the_crystal_μB": {"Cr": 1.48}}, "ground_state": {"method": "r²SCAN+U", "program": "dft", "energy_above_hull_meV_per_atom": 0, "magnetic_order": "ferrimagnetic", "kind_of_order_is_decided_in_this_method": false}, "notes_on_the_results": {"notes": ["Relaxing moves O atoms by up to 1.0 Å, so the values are of a face that has rearranged, and may no longer end as it was cut.", "A calculation of the band edges in HSE06 failed.", "In the slab's middle, the orbitals that have a U started from the crystal's own filling. Near its faces they went on from a thinner slab's, which had started from that too. The free atoms were slightly shaken. Some or all of the outer Cr ions ended in another filling than the crystal's. The outer ions' other fillings weren't searched, and one may lie lower.", "Another cut of this face gives 0.8 J/m².", "The remaining notes are on the crystal's structure and ground state.", "The magnetic order is undecided, since the lowest states are too close to rank with confidence.", "The gap depends on the order: in r²SCAN+U and on the same k-points, another state, with opposed spins and no net moment, has a gap that is 0.08 eV wider."]}, "run_times": {"this_property": ["The learned potential PET-OMat, first guess at the structure, which DFT may not use (28 atoms): 7 s on 4 vCPUs (AMD EPYC).", "The learned potential PET-OMat, screening and relaxations of candidate slabs, 4 runs: from 2.3 min (at most 96 atoms, 1 face) to 10 min (at most 96 atoms, 11 faces) on 16 vCPUs (Intel Xeon), summing to 19 min.", "r²SCAN+U relaxation in a fixed cell, 13 runs (spin-polarised): from 27 s (28 atoms, 32 k-points, 6 steps) to 6.0 min (84 atoms, 6 k-points, cell with vacuum, 8 steps) on 16 vCPUs, summing to 37 min.", "r²SCAN+U single point, 17 runs (spin-polarised): from 10 s (28 atoms, 6 k-points, cell with vacuum) to 5.3 min (84 atoms, 15 k-points, cell with vacuum) on 16 vCPUs, summing to 23 min.", "r²SCAN+U single point with band energies, 5 runs (spin-polarised): from 16 s (28 atoms, 18 k-points, bands at 1 k-point) to 7.3 min (84 atoms, 15 k-points, bands at 22 k-points, cell with vacuum) on 16 vCPUs, summing to 20 min.", "HSE06 single point with band energies (28 atoms, 18 k-points, bands at 2 k-points, spin-polarised): 83 s on 16 vCPUs (Intel Xeon).", "HSE06 single point (28 atoms, 6 k-points, spin-polarised, cell with vacuum): 23 min on 16 vCPUs (Intel Xeon).", "HSE06 single point, unfinished, 3 runs (56 atoms, 6 k-points, spin-polarised, cell with vacuum): 5.0 to 10 h each on 16 vCPUs, summing to 22 h.", "Together these used 379 vCPU-hours.", "These runs were for 4 cuts of its faces together."]}}